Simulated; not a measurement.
{"material": "amorphous Ta₀.₈Dy₀.₂O₁.₉₇N₀.₂₂ on 4H-SiC", "family": "amorphous insulators on GaN and silicon carbide", "design": {"channel": "4H-SiC", "host": "Ta", "guest": "Dy", "share": 0.2, "nitrogen": 0.1}, "what": "one cell of amorphous Ta₀.₈Dy₀.₂O₁.₉₇N₀.₂₂", "formula": "Dy6Ta25N7O61", "method": "Quenched from the melt with the learned potential PET-MAD, which also gave the vibrations, and relaxed with its cell in r²SCAN (our DFT code). The gap with vibrations is from one snapshot, so its difference from the gap at rest is noisy. A gap is at Γ. It passes over one filled level for every 20 anions, and up to as many empty ones that are spread over fewer than ten atoms. The optical permittivity is from r²SCAN in VASP.", "check_against_measurements": {"summary": "Barriers for holes were compared with 18 photoemission values from three groups, mostly of simple oxides on GaN. A change of insulator within one group's values was 0.63 eV off, against 1.03 eV for predicting no change, but among the metal oxides alone it was hardly better than predicting no change. Barriers for electrons failed the same check (1.6 eV off, no better than no change), and oxynitrides, the interface's own dipole and the other properties are unchecked.", "properties": {"barrier for holes": {"bar": "missed, with an error in a change of 0.63 eV, where 0.5 was allowed and predicting no change gives 1.03", "least_change_taken_as_resolved": "0.65 eV"}}, "failed": {"barrier for electrons": "an error in a change of 1.63 eV, against a bar of 0.50 and 1.60 for predicting no change"}}, "known_limit": "Against 12 measured cases on GaN and SiC, ten of this method's conduction edges were within about 0.8 eV, as often high as low. MgO's was about 3 eV too low, and that of an oxide of Al and Ti 1.5 eV too high. So a change in the barrier for electrons between insulators was no better than predicting none. Where our DFT code holds a lanthanide's 4f shell in the core, it uses pslibrary's PAW files with an added f projector. That projector was set by agreement with VASP, so a repeat in VASP isn't wholly independent.", "caveats": ["The learned potential treated Dy as Y. DFT has Dy with its 4f shell in the core, so the edges leave out any 4f levels.", "By our own rule, a cell is partly crystallised if its cations' strongest Bragg peak is over half a perfect crystal's. Glassy ones have 0.15 to 0.4 of it, and some lie between.", "The hybrid's gaps of these glasses can miss those of real films by about 2 eV either way. Silica's is 9.9 eV against a measured 8.9 (Afanas'ev and Stesmans, 2000), and MgO's barriers on GaN are 2.3 eV for holes and 0.1 for electrons, against a measured 1.2 and 2.8 (Supardan and colleagues, 2019)."], "quench_ps": 13.8, "partly_crystallised": false, "density_g_cm3": 7.819, "optical_permittivity_zz": 4.385, "gap_ev": {"r2scan": 3.59, "hse06": 4.516, "dielectric_dependent_pbe0": 5.091, "dielectric_dependent_pbe0_with_vibrations": 4.5}, "cations": {"Dy": {"anions_around": 6.833, "median_bond_angstrom": 2.385}, "Ta": {"anions_around": 5.56, "median_bond_angstrom": 1.964}}, "largest_force_left_ev_angstrom": 0.029, "structure_from_learned_potential": {"lattice_angstrom": [[11.228, 0.0, 0.0], [0.0, 11.228, 0.0], [0.0, 0.0, 11.228]], "sites_fractional": [["O", 0.0092, 0.2061, 0.5378], ["Ta", 0.7628, 0.3801, 0.5878], ["Ta", 0.5813, 0.7448, 0.7749], ["Ta", 0.9987, 0.3573, 0.4328], ["O", 0.2346, 0.4404, 0.1574], ["O", 0.8259, 0.9692, 0.4534], ["O", 0.0578, 0.9714, 0.5174], ["Ta", 0.8853, 0.1721, 0.9184], ["Dy", 0.6276, 0.9744, 0.4555], ["O", 0.6336, 0.7233, 0.6242], ["O", 0.7196, 0.8131, 0.8284], ["O", 0.5415, 0.8082, 0.4293], ["Ta", 0.1022, 0.9307, 0.8587], ["Ta", 0.424, 0.5503, 0.9029], ["O", 0.8406, 0.0536, 0.0332], ["O", 0.9599, 0.0855, 0.29], ["O", 0.0008, 0.8928, 0.723], ["O", 0.8047, 0.4464, 0.7506], ["Ta", 0.0967, 0.2703, 0.6705], ["N", 0.009, 0.5275, 0.3766], ["Ta", 0.5375, 0.9258, 0.1331], ["Dy", 0.2619, 0.557, 0.5705], ["O", 0.7965, 0.5606, 0.1965], ["O", 0.0833, 0.412, 0.7695], ["N", 0.1891, 0.1303, 0.1122], ["O", 0.1832, 0.6862, 0.1757], ["O", 0.1903, 0.821, 0.9567], ["O", 0.3845, 0.8539, 0.1161], ["O", 0.6108, 0.7841, 0.1976], ["Ta", 0.1345, 0.5426, 0.25], ["N", 0.9964, 0.7632, 0.4613], ["O", 0.4678, 0.3442, 0.2126], ["Ta", 0.5692, 0.6499, 0.4714], ["O", 0.766, 0.2094, 0.6213], ["O", 0.6253, 0.9395, 0.999], ["O", 0.098, 0.6478, 0.6748], ["O", 0.2643, 0.1691, 0.3651], ["Ta", 0.6614, 0.4182, 0.8551], ["O", 0.3881, 0.3249, 0.553], ["O", 0.5207, 0.5692, 0.3263], ["N", 0.586, 0.5762, 0.8233], ["O", 0.2862, 0.0229, 0.8915], ["Ta", 0.8976, 0.6324, 0.4819], ["O", 0.962, 0.8632, 0.9366], ["O", 0.395, 0.0486, 0.562], ["O", 0.6594, 0.0171, 0.6402], ["Dy", 0.8937, 0.0452, 0.6241], ["O", 0.6152, 0.0153, 0.2525], ["O", 0.2365, 0.1884, 0.6993], ["Dy", 0.6008, 0.209, 0.209], ["O", 0.46, 0.1019, 0.095], ["N", 0.4214, 0.5843, 0.0867], ["Ta", 0.4039, 0.4944, 0.2281], ["O", 0.2154, 0.92, 0.7115], ["O", 0.0143, 0.4879, 0.1339], ["O", 0.428, 0.7238, 0.8962], ["O", 0.7504, 0.4708, 0.988], ["O", 0.8023, 0.0375, 0.8122], ["O", 0.4429, 0.6019, 0.5579], ["Ta", 0.3917, 0.1871, 0.4683], ["O", 0.8918, 0.8281, 0.2514], ["O", 0.7887, 0.7669, 0.0511], ["O", 0.5021, 0.387, 0.9202], ["O", 0.2823, 0.288, 0.9332], ["O", 0.0679, 0.2913, 0.2981], ["Ta", 0.767, 0.7236, 0.2099], ["Ta", 0.3732, 0.0055, 0.7304], ["Ta", 0.9721, 0.93, 0.3657], ["Ta", 0.1088, 0.8169, 0.5908], ["N", 0.4853, 0.1263, 0.7903], ["Dy", 0.1272, 0.4307, 0.9733], ["O", 0.5419, 0.1725, 0.4011], ["O", 0.9262, 0.4575, 0.5797], ["Ta", 0.9681, 0.5519, 0.7446], ["O", 0.1421, 0.3837, 0.5427], ["Ta", 0.128, 0.1209, 0.2666], ["O", 0.2735, 0.5315, 0.3561], ["Ta", 0.8035, 0.9043, 0.9497], ["O", 0.9783, 0.5704, 0.9026], ["O", 0.3434, 0.4945, 0.7612], ["Ta", 0.2922, 0.7242, 0.0464], ["N", 0.7278, 0.2412, 0.8893], ["O", 0.7606, 0.6836, 0.3948], ["O", 0.6065, 0.3281, 0.7037], ["O", 0.964, 0.2056, 0.7589], ["O", 0.8702, 0.6598, 0.6492], ["O", 0.1353, 0.955, 0.2996], ["Ta", 0.8519, 0.4226, 0.1084], ["O", 0.467, 0.8747, 0.7334], ["O", 0.2429, 0.7525, 0.529], ["O", 0.9485, 0.3121, 0.9998], ["Ta", 0.3146, 0.1419, 0.0086], ["Ta", 0.6554, 0.1472, 0.7496], ["Dy", 0.3989, 0.3081, 0.7539], ["O", 0.6749, 0.5021, 0.5246], ["O", 0.2448, 0.5858, 0.9477], ["O", 0.7692, 0.3054, 0.1831], ["O", 0.8297, 0.3334, 0.4319], ["O", 0.0501, 0.0763, 0.9092]]}, "structure_after_r2scan": {"lattice_angstrom": [[11.032, 0.059, -0.013], [0.059, 10.991, 0.106], [-0.013, 0.106, 11.514]], "sites_fractional": [["O", 0.0061, 0.2022, 0.5427], ["Ta", 0.7572, 0.3827, 0.5933], ["Ta", 0.5835, 0.7477, 0.7498], ["Ta", 0.9913, 0.3508, 0.4396], ["O", 0.2452, 0.4287, 0.1511], ["O", 0.8205, 0.9788, 0.4509], ["O", 0.0596, 0.9728, 0.5154], ["Ta", 0.8888, 0.1686, 0.9174], ["Dy", 0.6187, 0.9659, 0.4684], ["O", 0.6411, 0.7553, 0.5973], ["O", 0.7112, 0.8113, 0.8289], ["O", 0.517, 0.8131, 0.412], ["Ta", 0.102, 0.9207, 0.8588], ["Ta", 0.4214, 0.5667, 0.8957], ["O", 0.8437, 0.0481, 0.0303], ["O", 0.9666, 0.1077, 0.306], ["O", 0.9997, 0.8885, 0.7198], ["O", 0.8093, 0.4429, 0.7509], ["Ta", 0.0972, 0.2655, 0.6733], ["N", 0.0049, 0.5289, 0.3826], ["Ta", 0.5323, 0.922, 0.1422], ["Dy", 0.2669, 0.5526, 0.5668], ["O", 0.8005, 0.5541, 0.2006], ["O", 0.0863, 0.4058, 0.7712], ["N", 0.187, 0.1362, 0.1125], ["O", 0.1783, 0.6669, 0.1904], ["O", 0.1858, 0.8181, 0.9685], ["O", 0.3756, 0.852, 0.1243], ["O", 0.6115, 0.7745, 0.1971], ["Ta", 0.1303, 0.5076, 0.2604], ["N", 0.9869, 0.7679, 0.4667], ["O", 0.4832, 0.3472, 0.2068], ["Ta", 0.5638, 0.6588, 0.4619], ["O", 0.7657, 0.2094, 0.6239], ["O", 0.6253, 0.9351, 0.0125], ["O", 0.0991, 0.6425, 0.6682], ["O", 0.2754, 0.1756, 0.3604], ["Ta", 0.6627, 0.4229, 0.8561], ["O", 0.3876, 0.3362, 0.5584], ["O", 0.5123, 0.5691, 0.3282], ["N", 0.5893, 0.5765, 0.8002], ["O", 0.2892, 0.0171, 0.8926], ["Ta", 0.8893, 0.6324, 0.4847], ["O", 0.9568, 0.852, 0.9257], ["O", 0.3971, 0.0598, 0.5618], ["O", 0.6676, 0.0133, 0.645], ["Dy", 0.8873, 0.0383, 0.6264], ["O", 0.6068, 0.0068, 0.2639], ["O", 0.2415, 0.1818, 0.7032], ["Dy", 0.6101, 0.2021, 0.2182], ["O", 0.461, 0.1015, 0.098], ["N", 0.4219, 0.5943, 0.082], ["Ta", 0.4047, 0.4925, 0.22], ["O", 0.2148, 0.9134, 0.7155], ["O", 0.0171, 0.4814, 0.1293], ["O", 0.4417, 0.7338, 0.8748], ["O", 0.7465, 0.4785, 0.988], ["O", 0.8009, 0.0347, 0.8161], ["O", 0.4495, 0.6109, 0.5658], ["Ta", 0.3974, 0.2002, 0.4693], ["O", 0.8918, 0.8371, 0.2545], ["O", 0.7939, 0.761, 0.0548], ["O", 0.5006, 0.3975, 0.917], ["O", 0.2843, 0.2845, 0.9293], ["O", 0.0839, 0.3182, 0.3028], ["Ta", 0.7726, 0.7221, 0.2111], ["Ta", 0.3672, 0.0127, 0.729], ["Ta", 0.9688, 0.9374, 0.3691], ["Ta", 0.1083, 0.8158, 0.5902], ["N", 0.4857, 0.1266, 0.7917], ["Dy", 0.1327, 0.4288, 0.9734], ["O", 0.5513, 0.1811, 0.4075], ["O", 0.9252, 0.4525, 0.5799], ["Ta", 0.9685, 0.5488, 0.7441], ["O", 0.1403, 0.3789, 0.5465], ["Ta", 0.1364, 0.1266, 0.2677], ["O", 0.2773, 0.5075, 0.3549], ["Ta", 0.7972, 0.8984, 0.9492], ["O", 0.9803, 0.5705, 0.8971], ["O", 0.3372, 0.5054, 0.761], ["Ta", 0.279, 0.7182, 0.0692], ["N", 0.728, 0.2419, 0.8859], ["O", 0.754, 0.6886, 0.3911], ["O", 0.6044, 0.3317, 0.7052], ["O", 0.9634, 0.1976, 0.7576], ["O", 0.8658, 0.6567, 0.6489], ["O", 0.1354, 0.9587, 0.2969], ["Ta", 0.8524, 0.422, 0.1033], ["O", 0.4641, 0.8803, 0.7121], ["O", 0.2433, 0.7513, 0.5254], ["O", 0.9502, 0.3111, 0.9934], ["Ta", 0.3149, 0.1368, 0.0081], ["Ta", 0.657, 0.1467, 0.7519], ["Dy", 0.3998, 0.3162, 0.7567], ["O", 0.6777, 0.513, 0.5252], ["O", 0.2453, 0.5908, 0.9499], ["O", 0.7782, 0.297, 0.1781], ["O", 0.8211, 0.3332, 0.4367], ["O", 0.0537, 0.0695, 0.9098]]}, "run_times": ["r²SCAN and HSE06 on the channel's crystal in our DFT code (8 atoms): 8 s on 16 vCPUs (Intel Xeon).", "melt, quench and vibrations of the glass with PET-MAD, 6 runs (99 atoms): 1,376 to 2,006 s each on 4 vCPUs (AMD EPYC).", "r²SCAN relaxation of the glass in our DFT code, 6 runs (99 atoms): 185 to 943 s each on 16 vCPUs (Intel Xeon).", "levels of the glass in our DFT code, once with HSE06 and twice with dielectric-dependent PBE0, 6 runs (99 atoms): 320 to 649 s each on 16 vCPUs (Intel Xeon).", "melt and quench of the insulator on the channel with PET-MAD, 10 runs (275 atoms): 1,006 to 1,798 s each on 16 vCPUs (AMD EPYC).", "r²SCAN relaxation of the stack in our DFT code, 10 runs (371 atoms): 267 to 948 s each on 16 vCPUs (AMD EPYC, Intel Xeon)."]}